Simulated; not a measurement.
{"series": "Ions by the loss of NMe2 from M(NMe2)3(OSiH3), in the gas", "what_changes": "the central atom, M", "about": "These values are gathered from the members' own records, and the series may have further members that aren't given here. A pair of members is compared in the methods that have both. The methods disagree on it if two put it in opposite orders, each by more than any stated margin, and it's otherwise too close to tell if one is within that margin. Signs are counted likewise. A percentage is null where the mean size is within the margin. Agreement between methods doesn't show that they're right.", "quantities": [{"quantity": "the threshold at 0 K of dissociative attachment, with the electron on what is lost, in eV", "methods_and_checks": ["A threshold is the least energy that an electron has to bring for the parts at rest, with no barrier or resonance calculated, and a negative one means that the step gives out energy. Single points in PySCF, in a triple-zeta basis with diffuse functions (quadruple zeta for CCSD(T)), on ωB97X-D3(BJ) structures, with a shared spin–orbit shift and, unless the value is vertical, zero-point energy. A member may never have been made. Each ion has the lowest form that any start reached. Other isomers weren't searched for, and may lie lower. Thresholds of attachment aren't checked against measurements."], "members": [{"member": "e⁻ + Ti(NMe2)3(OSiH3) → Ti(NMe2)2(OSiH3) + NMe2⁻", "ωB97M-V": 2.73, "PBE0-D3(BJ)": 2.81, "r²SCAN-D4": 2.92, "B2GP-PLYP-D3(BJ)": 3.11}, {"member": "e⁻ + Zr(NMe2)3(OSiH3) → Zr(NMe2)2(OSiH3) + NMe2⁻", "ωB97M-V": 3.33, "PBE0-D3(BJ)": 3.24, "r²SCAN-D4": 3.14, "B2GP-PLYP-D3(BJ)": 3.42}, {"member": "e⁻ + Hf(NMe2)3(OSiH3) → Hf(NMe2)2(OSiH3) + NMe2⁻", "ωB97M-V": 3.68, "PBE0-D3(BJ)": 3.54, "r²SCAN-D4": 3.45, "B2GP-PLYP-D3(BJ)": 3.73}], "agreement": {"margin": 0.05, "all methods": {"on_each_member's_sign": {"agree": 3, "disagree": 0}, "on_each_pair's_order": {"agree": 3, "disagree": 0}}, "PBE0-D3(BJ) against ωB97M-V": {"on_each_member's_sign": {"agree": 3, "disagree": 0}, "on_each_pair's_order": {"agree": 3, "disagree": 0}, "mean_difference": -0.05, "mean_absolute_difference_as_percent_of_the_mean_size": 3.2, "mean_absolute_difference_in_changes_between_members_as_percent_of_their_mean_size": 23.2}, "r²SCAN-D4 against ωB97M-V": {"on_each_member's_sign": {"agree": 3, "disagree": 0}, "on_each_pair's_order": {"agree": 3, "disagree": 0}, "mean_difference": -0.0767, "mean_absolute_difference_as_percent_of_the_mean_size": 6.3, "mean_absolute_difference_in_changes_between_members_as_percent_of_their_mean_size": 44.2}, "B2GP-PLYP-D3(BJ) against ωB97M-V": {"on_each_member's_sign": {"agree": 3, "disagree": 0}, "on_each_pair's_order": {"agree": 3, "disagree": 0}, "mean_difference": 0.173, "mean_absolute_difference_as_percent_of_the_mean_size": 5.3, "mean_absolute_difference_in_changes_between_members_as_percent_of_their_mean_size": 34.7}}}, {"quantity": "the threshold at 0 K of dissociative ionisation, in eV", "methods_and_checks": ["A threshold is the least energy that an electron has to bring for the parts at rest, with no barrier or resonance calculated, and a negative one means that the step gives out energy. Single points in PySCF, in a triple-zeta basis with diffuse functions (quadruple zeta for CCSD(T)), on ωB97X-D3(BJ) structures, with a shared spin–orbit shift and, unless the value is vertical, zero-point energy. A member may never have been made. Each ion has the lowest form that any start reached. Other isomers weren't searched for, and may lie lower. The check that follows covers only the members that are marked as within it. On 16 measured thresholds of dissociative ionisation (of halomethanes, three hydrides and three carbonyls), ωB97M-V is off by a mean of 0.25 eV (2.1%), which passes the limit of 3% that was set beforehand, as do its trends."], "members": [{"member": "e⁻ + Ti(NMe2)3(OSiH3) → Ti(NMe2)2(OSiH3)⁺ + NMe2 + 2 e⁻", "ωB97M-V": 9.42, "PBE0-D3(BJ)": 9.29, "r²SCAN-D4": 9.22, "B2GP-PLYP-D3(BJ)": 9.4}, {"member": "e⁻ + Zr(NMe2)3(OSiH3) → Zr(NMe2)2(OSiH3)⁺ + NMe2 + 2 e⁻", "ωB97M-V": 9.38, "PBE0-D3(BJ)": 9.22, "r²SCAN-D4": 9.14, "B2GP-PLYP-D3(BJ)": 9.4}, {"member": "e⁻ + Hf(NMe2)3(OSiH3) → Hf(NMe2)2(OSiH3)⁺ + NMe2 + 2 e⁻", "ωB97M-V": 9.78, "PBE0-D3(BJ)": 9.6, "r²SCAN-D4": 9.54, "B2GP-PLYP-D3(BJ)": 9.78}], "agreement": {"margin": 0.05, "all methods": {"on_each_member's_sign": {"agree": 3, "disagree": 0}, "on_each_pair's_order": {"agree": 2, "disagree": 0, "too_close_to_tell": 1}}, "PBE0-D3(BJ) against ωB97M-V": {"on_each_member's_sign": {"agree": 3, "disagree": 0}, "on_each_pair's_order": {"agree": 2, "disagree": 0, "too_close_to_tell": 1}, "mean_difference": -0.157, "mean_absolute_difference_as_percent_of_the_mean_size": 1.6, "mean_absolute_difference_in_changes_between_members_as_percent_of_their_mean_size": 12.5}, "r²SCAN-D4 against ωB97M-V": {"on_each_member's_sign": {"agree": 3, "disagree": 0}, "on_each_pair's_order": {"agree": 2, "disagree": 0, "too_close_to_tell": 1}, "mean_difference": -0.227, "mean_absolute_difference_as_percent_of_the_mean_size": 2.4, "mean_absolute_difference_in_changes_between_members_as_percent_of_their_mean_size": 10.0}, "B2GP-PLYP-D3(BJ) against ωB97M-V": {"on_each_member's_sign": {"agree": 3, "disagree": 0}, "on_each_pair's_order": {"agree": 2, "disagree": 0, "too_close_to_tell": 1}, "mean_difference": 0.0, "mean_absolute_difference_as_percent_of_the_mean_size": 0.1, "mean_absolute_difference_in_changes_between_members_as_percent_of_their_mean_size": 10.0}}}, {"quantity": "the threshold at 0 K of dissociative attachment, with the electron on what remains, in eV", "methods_and_checks": ["A threshold is the least energy that an electron has to bring for the parts at rest, with no barrier or resonance calculated, and a negative one means that the step gives out energy. Single points in PySCF, in a triple-zeta basis with diffuse functions (quadruple zeta for CCSD(T)), on ωB97X-D3(BJ) structures, with a shared spin–orbit shift and, unless the value is vertical, zero-point energy. A member may never have been made. Each ion has the lowest form that any start reached. Other isomers weren't searched for, and may lie lower. Thresholds of attachment aren't checked against measurements."], "members": [{"member": "e⁻ + Ti(NMe2)3(OSiH3) → Ti(NMe2)2(OSiH3)⁻ + NMe2", "note": "The singlet of Ti(NMe2)2(OSiH3)⁻ lies too close to its triplet to be sure of its spin.", "ωB97M-V": 2.94, "PBE0-D3(BJ)": 2.95, "r²SCAN-D4": 3.12, "B2GP-PLYP-D3(BJ)": 3.42}, {"member": "e⁻ + Zr(NMe2)3(OSiH3) → Zr(NMe2)2(OSiH3)⁻ + NMe2", "ωB97M-V": 3.48, "PBE0-D3(BJ)": 3.38, "r²SCAN-D4": 3.29, "B2GP-PLYP-D3(BJ)": 3.51}, {"member": "e⁻ + Hf(NMe2)3(OSiH3) → Hf(NMe2)2(OSiH3)⁻ + NMe2", "ωB97M-V": 3.75, "PBE0-D3(BJ)": 3.63, "r²SCAN-D4": 3.57, "B2GP-PLYP-D3(BJ)": 3.79}], "agreement": {"margin": 0.05, "all methods": {"on_each_member's_sign": {"agree": 3, "disagree": 0}, "on_each_pair's_order": {"agree": 3, "disagree": 0}}, "PBE0-D3(BJ) against ωB97M-V": {"on_each_member's_sign": {"agree": 3, "disagree": 0}, "on_each_pair's_order": {"agree": 3, "disagree": 0}, "mean_difference": -0.07, "mean_absolute_difference_as_percent_of_the_mean_size": 2.3, "mean_absolute_difference_in_changes_between_members_as_percent_of_their_mean_size": 16.0}, "r²SCAN-D4 against ωB97M-V": {"on_each_member's_sign": {"agree": 3, "disagree": 0}, "on_each_pair's_order": {"agree": 3, "disagree": 0}, "mean_difference": -0.0633, "mean_absolute_difference_as_percent_of_the_mean_size": 5.4, "mean_absolute_difference_in_changes_between_members_as_percent_of_their_mean_size": 45.7}, "B2GP-PLYP-D3(BJ) against ωB97M-V": {"on_each_member's_sign": {"agree": 3, "disagree": 0}, "on_each_pair's_order": {"agree": 3, "disagree": 0}, "mean_difference": 0.183, "mean_absolute_difference_as_percent_of_the_mean_size": 5.4, "mean_absolute_difference_in_changes_between_members_as_percent_of_their_mean_size": 55.6}}}]}